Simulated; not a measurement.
{"formula": "Mg2SnGeP4", "space_group": "I-4", "property": "point defect", "of": {"defect": "Ge on Sn's site"}, "method": {"name": "r²SCAN supercell at one k-point, searched from several starting structures in PBEsol, corrected for its size, and set against HSE06's band edges", "program": "VASP 6.6.1, with our DFT code for the band edges and the permittivity, and pydefect 0.10.1 for the correction", "known_error": "This sort of defect wasn't checked systematically, but donors' levels deeper than 0.1 eV were 0.4 eV from measured ones on average, and anion vacancies' 0.6 eV; formation energies were 0.5 eV off for Schottky and Frenkel pairs, nearly all in halides, and a like calculation of neutral oxygen vacancies was 0.8 eV off."}, "notes": ["Charges from +2 to −2 were calculated, in a supercell of 48 atoms whose images lie 10.8 Å apart. There, at one mean-value k-point, away from Γ, VASP relaxed 17 defect structures with PBEsol, and then, with r²SCAN, the best at each charge that the defect held. A relaxation stops, often at its first step in the second functional, once it is predicted to gain under 4 meV more in the first or 8 meV in the second, and that gain is counted. One that runs out of steps may have up to 50 meV left. The size correction (after Kumagai and Oba) uses a static permittivity of 10.5 to 11.1 by axis.", "The remaining notes are on the crystal's structure and ground state.", "The gap in r²SCAN is typically 20 to 30% too narrow, by our tests."], "caution": "Some of these results are doubtful; see the notes after them.", "structure": {"cell": {"a": 5.827, "c": 11.085}, "sites": [["Mg", "2a", 0, 0, 0], ["Mg", "2c", 0, 0.5, 0.25], ["Sn", "2b", 0, 0, 0.5], ["Ge", "2d", 0, 0.5, 0.75], ["P", "8g", 0.2329, 0.2652, 0.6309]], "relaxed_in": "r²SCAN", "starting_structure": "a calculated one from the Open Quantum Materials Database"}, "values": {"host_band_gap_eV": 2.27, "stable_charges": [0], "transition_levels": [], "formation_energy_with_fermi_level_at_valence_band_top_eV": {"+2": 0.84, "0": 0.08, "-1": 2.63, "-2": 5.35}, "formation_energy_with_fermi_level_in_mid_gap_eV": 0.08, "growth_for_these_energies": {"favours_the_defect": "most", "chemical_potentials_from_elements_at_0_K_eV": {"Ge": 0.0, "Sn": -0.04}, "in_equilibrium_with": ["the phases into which the crystal would decompose, in its place", "elemental Ge", "solid Mg₃P₂ from the Materials Project", "solid MgP₄ from the Materials Project", "solid MgSnP₂ from the Materials Project"]}}, "ground_state": {"method": "r²SCAN", "program": "our DFT code", "energy_above_hull_meV_per_atom": 7, "magnetic_order": "none"}, "notes_on_the_results": {"notes": ["Aligned by the mean electrostatic potential, HSE06's valence-band top lies 0.28 eV below r²SCAN's, and its conduction-band bottom 0.11 eV above r²SCAN's, whose gap is 1.89 eV with the supercell's settings. These values leave out spin–orbit coupling, which hardly changes the ground state's gap. Unless it is said below, a deep level stays put while those edges move, so its depth changes by that edge's shift.", "The defect is neutral at every Fermi level, with no level in the gap. No positive state was found to be stable in the gap (though the crossing (+2/0) lies only 0.38 eV inside the valence band). No negative state was found to be stable in the gap (though the crossing (0/−1) lies only 0.27 eV inside the conduction band).", "At a charge of 0, it has 4 P at 2.36 Å, where Sn had 4 P at 2.52 Å.", "At a charge of +2 it or the atoms near it can rearrange, but the best such structure that was found misses being stable by 0.76 eV where it comes nearest: it has 4 P at 2.25 to 2.54 Å, where Sn had 4 P at 2.52 Å, and lies 0.4 Å off the site, and one P atom has moved 1.4 Å off its site, and two P have formed a bond of 2.24 Å.", "These energies put the crystal 7 meV per atom above its competing phases of other formulas, which is within the functional's error, so it is taken as level with them, which narrows the chemical potentials' range or fixes them.", "With the Fermi level at the valence-band top, the formation energy is 1.40 eV at a charge of +1. By these runs that charge is never stable, and in a larger cell the defect may not keep it.", "At a charge of −1 and −2, where it isn't stable, the last carriers may be the band's own, which only so small a cell holds near the defect. An electron that might trap itself beside it wasn't sought. Only the nearest neighbours are listed, so longer bonds may be left out."]}, "run_times": {"this_property": ["Our DFT code, r²SCAN single point (8 atoms, 4×4×4 k-mesh): 5 s on 4 vCPUs (Intel Xeon 6975P-C).", "Our DFT code, HSE06 single point with band energies (8 atoms, 4×4×4 k-mesh, bands at 2 k-points): 51 s on 16 vCPUs (AMD EPYC).", "Our DFT code, r²SCAN single point with band energies (8 atoms, 5×5×5 k-mesh, bands at 4 k-points): 8 s on 4 vCPUs (AMD EPYC).", "Our DFT code, r²SCAN DFPT Γ-point phonons, permittivity and Born charges with their ground state (8 atoms, 75 k-points, 7×7×7 k-mesh for the density and further k-points of its own for the field's response): 69 s on 4 vCPUs (AMD EPYC 9R45).", "pydefect, finite-size charge corrections, 18 runs: 2 to 3 s each on 4 vCPUs (Intel Xeon), summing to 37 s.", "Its runs, timed or not, include those on the perfect crystal, and any on an element, but not those behind its hull of competing phases."]}}